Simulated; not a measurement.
{"formula": "BaCa2Au4", "space_group": "Immm", "property": "orbital make-up of the electronic states", "method": {"name": "r²SCAN, with Löwdin's projections of the states", "program": "our DFT code", "known_error": "In our tests on 61 crystals, our DFT code and VASP agreed within 0.05 eV on a centre and 1 point on a share nine times in ten, but another choice of orbitals often changes a share by 10 to 60% of itself, and typically moves a centre by 0.1 eV, or by 0.3 for an early metal's d and 0.7 for a metal's p."}, "notes": ["Our DFT code projects the states on free atoms' orbitals, made orthogonal by Löwdin's method, and our own script averages over energy, so counts and shares are approximate.", "A shell's centre is the mean energy of the middle 80% of its filled states, over all its element's atoms, and its marks are the means around their 10% and 90% points. Its count includes its share of the bonds, so a formally empty shell has one too.", "Energies are from the Fermi level, and states are counted down to −12 eV, or −17 for Ba 5p. A shell may have gaps between its marks, so its centre is a mean and needn't be a level. Weight in a distant band can pull a mark far out, and the centre too.", "Densities of states are of both spins, and are converged to about 5%, except beside narrow peaks and in dips. Those at the Fermi level are averaged over about 0.1 eV, so beside a steep edge they take in its tail.", "The empty d shells of Ba and Ca are projected on for the shares, and not for the counts.", "The d shells of Ba and Ca are wide enough to take in part of the neighbours' states, so their weight at the Fermi level can be too high.", "These states are calculated without spin–orbit coupling, which would split Au 5d and Ba 5p."], "caution": "Some of these results are doubtful; see the notes after them.", "structure": {"cell": {"a": 4.099, "b": 4.575, "c": 19.869}, "sites": [["Ba", "2a", 0, 0, 0], ["Ca", "4j", 0.5, 0, 0.3118], ["Au", "4i", 0, 0, 0.4274], ["Au", "4j", 0.5, 0, 0.1591]], "relaxed_in": "r²SCAN", "starting_structure": "a calculated one from the Alexandria database"}, "values": {"filled_shells": {"Ba 5p": {"electrons_per_atom": 6.0, "centre_eV": -13.99, "lower_mark_eV": -14.2, "upper_mark_eV": -13.7}, "Au 5d": {"electrons_per_atom": 9.8, "centre_eV": -4.58, "lower_mark_eV": -5.5, "upper_mark_eV": -3.6}}, "states_at_the_fermi_level_per_eV_per_atom": 0.38, "mean_states_per_eV_per_atom_in_ranges_from_the_fermi_level": {"−1.5 to 0 eV": 0.3, "−0.3 to 0 eV": 0.43, "0 to 0.3 eV": 0.36, "0 to 1.5 eV": 0.62}, "shares_at_the_fermi_level_percent": {"Ca 3d": 22, "Ba 5d": 20, "Au 5d": 5, "the rest": 53}, "states_at_the_fermi_level_per_eV_per_atom_of_its_element": {"Ba 5d": 0.54, "Ca 3d": 0.3, "Au 5d": 0.033}}, "ground_state": {"method": "r²SCAN", "program": "our DFT code", "energy_above_hull_meV_per_atom": 2, "magnetic_order": "none"}, "notes_on_the_results": {"notes": ["Within 1.5 eV of the Fermi level the density of states, per eV and atom and averaged over about 0.1 eV, is highest (0.81) at +1.40 eV. Within 1.5 eV of the Fermi level it is lowest (0.18) at the lower end of that range.", "The rest of the states lies in shells that aren't named, such as most elements' outer s, or in no orbital, as between the atoms. At the Fermi level it is so large that the named shells are a poor description. Most metals' empty p shells aren't projected on, so their neighbours' counts and shares take in part of that weight."]}, "run_times": {"this_property": ["Our DFT code, r²SCAN single point with density of states, 2 runs (7 atoms, 9×9×9 k-mesh, 16×16×16 k-mesh for the density of states): 36 to 43 s each on 16 vCPUs (AMD EPYC).", "Of these, the runs added for the analysis of the shells (methods run: r²SCAN) used 11 vCPU-minutes.", "Of these, the runs added for the analysis of the Fermi level (methods run: r²SCAN) used 9.6 vCPU-minutes.", "A calculation may also rest on runs that weren't added for it."]}}